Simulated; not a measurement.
{"formula": "Mg14SnBi", "space_group": "Amm2", "property": "relaxed structure and formation energy", "method": {"name": "r²SCAN", "program": "dft", "known_error": "On alloys and other crystals with few anions or none in our tests, it missed measured formation enthalpies by 0.05 eV per atom and volumes by 1.5% on average. Its competing phases and elements may have used any of our builds. Put on one zero, their energies agreed within 0.13 meV per atom in nine of ten, but about one magnetic run in fifty ended in another state."}, "notes": ["A learned potential took the relaxation's first steps, and DFT finished it. No distortion of lower symmetry was looked for, except any that an order of spins or orbitals brings, so the crystal may be unstable against one.", "The values with spin–orbit coupling rest on a further run, with no atom moved. All the others leave it out.", "The hull is built from a list of measured and predicted phases of these elements, in the same method. Most of those were relaxed by a learned potential and then loosely by DFT, which in a few left the potential's cell as it was.", "Without spin–orbit coupling, which lowers free atoms of Tl, Pb, Bi and Po, the cohesive energy is too high.", "The states at the Fermi level are averaged over about 0.1 eV.", "A label such as Mg1 counts that element's sites, in the structure's order.", "The formation energy is relative to hcp Mg, grey Sn and rhombohedral Bi.", "The relaxed crystal is itself among the listed phases, one from the Materials Project.", "r²SCAN puts grey tin, the reference for Sn, about 0.1 eV per atom too far below white tin, the metal (against the real difference in Mehl et al., arXiv:2010.07168). So a metal's formation energy can be about 0.1 eV too high for each Sn atom, as our fit to measured intermetallics also finds, with a wide scatter. That changes its energy above the hull only where elemental Sn is a competing phase."], "structure": {"cell": {"a": 10.381, "b": 6.56, "c": 10.909}, "sites": [["Mg", "2a", 0, 0, -0.0006], ["Mg", "2a", 0, 0, 0.5], ["Mg", "4c", 0.2439, 0, 0.1744], ["Mg", "4c", 0.2486, 0, 0.6737], ["Mg", "4d", 0, 0.2493, 0.7505], ["Mg", "4e", 0.5, 0.2498, 0.2564], ["Mg", "8f", 0.2462, 0.2473, 0.4211], ["Sn", "2b", 0.5, 0, 0.5088], ["Bi", "2b", 0.5, 0, 0.0096]], "relaxed_in": "r²SCAN", "before_relaxation": {"source": "a calculated one from the Alexandria database", "space_group": "Amm2", "cell": {"a": 10.551, "b": 6.447, "c": 11.155}, "sites": [["Mg", "2a", 0, 0, 0], ["Mg", "2a", 0, 0, 0.5003], ["Mg", "4c", 0.2468, 0, 0.1709], ["Mg", "4c", 0.2503, 0, 0.6694], ["Mg", "4d", 0, 0.2496, 0.7495], ["Mg", "4e", 0.5, 0.2498, 0.2566], ["Mg", "8f", 0.2446, 0.2472, 0.4163], ["Sn", "2b", 0.5, 0, 0.5076], ["Bi", "2b", 0.5, 0, 0.0069]]}}, "values": {"formation_energy_eV_per_atom": -0.014, "energy_above_hull_meV_per_atom": 86, "cohesive_energy_eV_per_atom": 1.86, "band_gap_eV": 0.0, "states_at_fermi_level_per_eV_per_atom": 0.37, "unenhanced_sommerfeld_coefficient_mJ_per_K2_per_mol_of_atoms": 0.87, "density_g_per_cm3": 2.99, "volume_Å3_per_atom": 23.22, "magnetic_order": "none", "formation_energy_with_spin_orbit_eV_per_atom": -0.008, "band_gap_with_spin_orbit_eV": 0.0, "states_at_fermi_level_with_spin_orbit_per_eV_per_atom": 0.38, "dimensions_of_bonding": 3, "is_polar": true, "nearest_neighbours_Å": {"Mg–Mg": 3.13, "Mg–Bi": 3.15, "Mg–Sn": 3.16}, "neighbours": {"Mg1, Mg2 and Mg5": "12 Mg at 3.13 to 3.29 Å [anticuboctahedron]", "Mg3": "11 Mg at 3.13 to 3.28 Å and 1 Bi at 3.21 Å [anticuboctahedron]", "Mg4": "11 Mg at 3.17 to 3.28 Å and 1 Sn at 3.17 Å [anticuboctahedron]", "Mg6": "2 Bi at 3.15 and 3.21 Å, 2 Sn at 3.16 and 3.20 Å and 8 Mg at 3.19 to 3.28 Å", "Mg7": "10 Mg at 3.14 to 3.32 Å, 1 Sn at 3.24 Å and 1 Bi at 3.26 Å [anticuboctahedron]", "Sn": "10 Mg at 3.16 to 3.24 Å and 2 Bi at 3.28 Å [anticuboctahedron]", "Bi": "10 Mg (2 at 3.15, 4 at 3.21 and 4 at 3.26 Å) and 2 Sn at 3.28 Å [anticuboctahedron]"}, "lowest_mixture_of_other_formulas": [{"formula": "Mg", "share_of_atoms": 0.656}, {"formula": "Mg2Sn", "space_group": "Fm-3m", "share_of_atoms": 0.188, "formation_energy_eV_per_atom": -0.26, "structure_is_from": "the Materials Project"}, {"formula": "Mg3Bi2", "space_group": "Ia-3", "share_of_atoms": 0.156, "formation_energy_eV_per_atom": -0.324, "structure_is_from": "the Materials Project"}], "energy_above_that_mixture_meV_per_atom": 86}, "notes_on_the_results": {"notes": ["Another structure of this formula, one from the Materials Project in space group P-6m2, lies 25 meV per atom below the crystal. That structure has a formation energy of −0.039 eV per atom and 22.9 Å³ per atom, and is listed with 16 atoms in its primitive cell. On its own mesh of k-points, that structure's gap is zero in r²SCAN.", "No moments survive from a start with parallel spins."]}, "run_times": {"relaxation_and_ground_state": ["The learned potential PET-MAD, first guess at the structure, which DFT may not use (16 atoms): 10 s on 4 vCPUs (Intel Xeon).", "r²SCAN single point, 2 runs (16 atoms): 22 s (96 k-points, light settings) and 35 s (24 k-points, spin-polarised) on 4 vCPUs (Intel Xeon).", "r²SCAN single point, 2 runs (16 atoms): 12 s (96 k-points, spin-polarised, light settings) and 40 s (576 k-points) on 16 vCPUs.", "r²SCAN relaxation (16 atoms, 108 k-points, 5 steps): 12 s on 16 vCPUs (AMD EPYC).", "r²SCAN single point with band energies (16 atoms, 120 k-points, bands at 126 k-points): 21 s on 16 vCPUs (AMD EPYC).", "r²SCAN single point with density of states (16 atoms, 63 k-points, 504-point k-mesh for the density of states): 13 s on 16 vCPUs (AMD EPYC).", "r²SCAN+SOC single point with density of states (16 atoms, 63 k-points, 504-point k-mesh for the density of states): 39 s on 16 vCPUs (AMD EPYC).", "Together these used 41 vCPU-minutes."]}}